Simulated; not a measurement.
{"formula": "Pd9Ge2Bi", "space_group": "P4/mmm", "property": "electric field gradients and quadrupole couplings", "method": {"name": "r²SCAN", "program": "our DFT code", "known_error": "In our tests on 74 crystals, 83 quadrupole couplings of various elements lay typically 10% from the measured ones, and within 25% four times in five, though small ones can be far off."}, "notes": ["The gradients are for atoms at rest. Vzz is the tensor's principal value of largest size. A coupling is the size of eQVzz/h, for the isotope's tabulated quadrupole moment Q (Stone, IAEA, INDC(NDS)-0833, 2021, and for Bi arXiv:2503.19488). A site's number counts its element's sites in the structure's order. The gradients are calculated with harder PAW data than usual, which can change the gradients at elements other than Bi by about a tenth.", "Spin–orbit coupling is left out, which can move the gradients at and beside Bi. In our tests it moved some heavy elements' by next to nothing, and Bi's in Bi₂Se₃ by over half."], "caution": "Some of these results are doubtful; see the notes after them.", "values": {"sites": {"Pd1": {"Vzz_1e21_V_per_m2": -8.66, "asymmetry": 0.0, "isotope": "105Pd", "quadrupole_coupling_size_MHz": 138, "highest_NQR_line_MHz": 41.5}, "Pd2": {"Vzz_1e21_V_per_m2": -8.48, "asymmetry": 0.21, "isotope": "105Pd", "quadrupole_coupling_size_MHz": 135, "highest_NQR_line_MHz": 40.2}, "Pd3": {"Vzz_1e21_V_per_m2": -7.88, "asymmetry": 0.0, "isotope": "105Pd", "quadrupole_coupling_size_MHz": 126, "highest_NQR_line_MHz": 37.7}, "Pd4": {"Vzz_1e21_V_per_m2": -8.15, "asymmetry": 0.11, "isotope": "105Pd", "quadrupole_coupling_size_MHz": 130, "highest_NQR_line_MHz": 39.0}, "Ge": {"Vzz_1e21_V_per_m2": -1.08, "asymmetry": 0.0, "isotope": "73Ge", "quadrupole_coupling_size_MHz": 5.11, "highest_NQR_line_MHz": 0.852}, "Bi": {"Vzz_1e21_V_per_m2": 12.8, "asymmetry": 0.0, "Vzz_axis": "along c", "isotope": "209Bi", "quadrupole_coupling_size_MHz": 130, "highest_NQR_line_MHz": 21.7}}}, "structure": {"cell": {"a": 3.985, "c": 11.799}, "sites": [["Pd", "1a", 0, 0, 0], ["Pd", "2e", 0, 0.5, 0.5], ["Pd", "2g", 0, 0, 0.3394], ["Pd", "4i", 0, 0.5, 0.181], ["Ge", "2h", 0.5, 0.5, 0.341], ["Bi", "1c", 0.5, 0.5, 0]], "relaxed_in": "r²SCAN", "starting_structure": "a calculated one from the Alexandria database"}, "ground_state": {"method": "r²SCAN", "program": "our DFT code", "energy_above_hull_meV_per_atom": 70, "magnetic_order": "none"}, "notes_on_the_results": {"notes": ["By Löwdin's projections, Bi's p orbital along the axis of Vzz holds 0.97 electrons, and the two across it 1.01 each on average. These counts move charge from anions to cations, so they compare only between sites with like neighbours, and to about 0.03 electron. In our tests an imbalance of under 0.2 electron followed the gradient poorly.", "The gradient at Pd1, Pd2, Pd3 and Pd4 is what is left of large parts that cancel. In our repeats of gradients over 0.3 × 10²¹ V/m² that passed our other checks, our DFT code's and VASP's sizes differed by over a quarter at 3 of 36 sites of Pd and 12 of 55 of Pt.", "At Pd1, Pd2, Pd3, Pd4 and Ge, a coarser mesh of k-points may change the gradient by up to a quarter, or by 0.04 × 10²¹ V/m² where it is small."]}, "run_times": {"this_property": ["Our DFT code, r²SCAN single point with electric field gradients (12 atoms, 1,014 k-points, 800 eV cutoff): 29 s on 16 vCPUs (AMD EPYC).", "Our DFT code, r²SCAN single point with electric field gradients (12 atoms, 486 k-points, 800 eV cutoff): 2.4 min on 4 vCPUs (Intel Xeon).", "Our DFT code, r²SCAN single point (12 atoms, 486 k-points): 47 s on 4 vCPUs (Intel Xeon).", "Together these used 20 vCPU-minutes."]}}